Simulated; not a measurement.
{"formula": "YCrIn5", "space_group": "P4/mmm", "property": "plasma frequency and Fermi velocity", "method": {"name": "r²SCAN", "program": "The DFT code and BoltzTraP2 26.3.1", "known_error": "In our tests on 28 metals, its plasma frequencies missed the measured ones by 13% in the median and were mostly too high, most of all in the magnets Fe and FeSn, at 1.7 and 2.6 times the measured."}, "notes": ["BoltzTraP2 interpolated the bands from 312 irreducible k-points. The sums over the Fermi surface are at 300 K, without spin–orbit coupling. The plasma frequency is Drude's, unscreened. All electrons are taken to have one mean free path λ, which isn't calculated. Correlations that make electrons heavier are left out.", "These are the figures of the magnetic order that is given, and can change much with that order.", "The remaining notes are on the crystal's structure and ground state.", "r²SCAN puts the magnetic metals Cr, Fe and Co too low in energy beside many of their compounds, so one that has been made can seem unstable, most of all where that element is among its competing phases.", "r²SCAN can give a metal moments that are too large, or that the real one lacks, and can choose the wrong order."], "structure": {"cell": {"a": 4.706, "c": 7.555}, "sites": [["Y", "1a", 0, 0, 0], ["Cr", "1b", 0, 0, 0.5], ["In", "1c", 0.5, 0.5, 0], ["In", "4i", 0, 0.5, 0.296]], "relaxed_in": "r²SCAN", "starting_structure": "a calculated one from the Alexandria database"}, "values": {"plasma_frequency_eV": 5.14, "rms_fermi_velocity_1e5_m_per_s": 8.13, "resistivity_times_mean_free_path_1e-16_ohm_m2": 16.1, "lowest_plasma_frequency_eV": 5.0, "highest_plasma_frequency_eV": 5.39, "resistivity_times_mean_free_path_along_best_axis_1e-16_ohm_m2": 15.0, "resistivity_times_mean_free_path_along_worst_axis_1e-16_ohm_m2": 16.8, "spin_polarisation_of_current_percent": -13}, "ground_state": {"method": "r²SCAN", "program": "dft", "energy_above_hull_meV_per_atom": 15, "magnetic_order": "ferromagnetic"}, "notes_on_the_results": {"notes": ["The plasma frequency is 5.00 eV in the ab plane and 5.39 along c, with a root mean square of 5.14.", "The resistivity times λ is 16.8 × 10⁻¹⁶ Ω m² in the ab plane and 15.0 along c, with a harmonic mean of 16.1.", "The mean plasma frequency is 3.38 eV for the majority spin and 3.86 eV for the minority spin, which add in squares. In these sums the two spins have 0.17 and 0.19 states per eV and atom, with root-mean-square velocities of 7.83 and 8.38 × 10⁵ m/s. With one relaxation time, the current's spin polarisation is 13%, in favour of the minority spin."]}, "run_times": {"this_property": ["r²SCAN single point with band energies, 5 runs (7 atoms, 512 k-points, spin-polarised): from 6 s (bands at 56 k-points) to 24 s (bands at 320 k-points) on 16 vCPUs, summing to 62 s.", "BoltzTraP2, band interpolation and Boltzmann transport, 3 runs (7 atoms): from 19 s (7 bands, 56 irreducible k-points) to 21 s (8 bands, 312 irreducible k-points) on 4 vCPUs (AMD EPYC), summing to 59 s.", "Together these used 20 vCPU-minutes."]}}